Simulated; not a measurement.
{"formula": "La2CuGa7", "space_group": "P4mm", "property": "relaxed structure and formation energy", "method": {"name": "r²SCAN", "program": "dft", "known_error": "On alloys and other crystals with few anions or none in our tests, it missed measured formation enthalpies by 0.05 eV per atom and volumes by 1.5% on average. Its competing phases and elements may have used one too. Put on one zero, their energies agreed within 0.13 meV per atom in nine of ten, but about one magnetic run in fifty ended in another state."}, "notes": ["A learned potential took the relaxation's first steps, and DFT finished it. No distortion of lower symmetry was looked for, except any that an order of spins or orbitals brings, so the crystal may be unstable against one.", "The hull is built from a list of measured and predicted phases of these elements, in the same method. Most of those were relaxed by a learned potential and then loosely by DFT, which in a few left the potential's cell as it was.", "In our tests the cohesive energies of 22 transition metals missed by 0.4 eV per atom on average, and a compound carries its elements' errors in proportion.", "The states at the Fermi level are averaged over about 0.1 eV.", "A label such as La1 counts that element's sites, in the structure's order.", "The formation energy is relative to double hcp La, fcc Cu and α-Ga.", "Our list of phases has no other structure of this formula, so none was compared."], "structure": {"cell": {"a": 4.359, "c": 10.37}, "sites": [["La", "1a", 0, 0, 0], ["La", "1b", 0.5, 0.5, 0.4919], ["Cu", "1a", 0, 0, 0.3653], ["Ga", "1a", 0, 0, 0.5972], ["Ga", "1b", 0.5, 0.5, 0.113], ["Ga", "1b", 0.5, 0.5, 0.8746], ["Ga", "2c", 0.5, 0, 0.2525], ["Ga", "2c", 0.5, 0, 0.7409]], "relaxed_in": "r²SCAN", "before_relaxation": {"source": "a guess, made by putting other elements into another crystal's structure, and relaxing or resizing it with learned potentials", "space_group": "P4mm", "cell": {"a": 4.326, "c": 10.413}, "sites": [["La", "1a", 0, 0, 0], ["La", "1b", 0.5, 0.5, 0.4938], ["Cu", "1a", 0, 0, 0.3674], ["Ga", "1a", 0, 0, 0.5999], ["Ga", "1b", 0.5, 0.5, 0.1131], ["Ga", "1b", 0.5, 0.5, 0.8766], ["Ga", "2c", 0.5, 0, 0.2534], ["Ga", "2c", 0.5, 0, 0.7418]]}}, "values": {"formation_energy_eV_per_atom": -0.595, "energy_above_hull_meV_per_atom": 0, "cohesive_energy_eV_per_atom": 3.76, "band_gap_eV": 0.0, "states_at_fermi_level_per_eV_per_atom": 0.23, "unenhanced_sommerfeld_coefficient_mJ_per_K2_per_mol_of_atoms": 0.55, "density_g_per_cm3": 6.99, "volume_Å3_per_atom": 19.7, "magnetic_order": "none", "dimensions_of_bonding": 3, "is_polar": true, "nearest_neighbours_Å": {"Cu–Ga": 2.4, "Ga–Ga": 2.47, "La–Ga": 3.27}, "neighbours": {"La1": "16 Ga at 3.30 to 3.46 Å", "La2": "12 Ga (4 at 3.27, 4 at 3.30 and 4 at 3.38 Å) and 4 Cu at 3.35 Å", "Cu": "5 Ga (1 at 2.40 and 4 at 2.47 Å) and 4 La at 3.35 Å", "Ga1": "1 Cu at 2.40 Å, 4 Ga at 2.64 Å and 4 La at 3.27 Å", "Ga2": "5 Ga (1 at 2.47 and 4 at 2.62 Å) and 4 La at 3.30 Å", "Ga3": "5 Ga (1 at 2.47 and 4 at 2.58 Å) and 4 La at 3.35 Å", "Ga4": "2 Cu at 2.47 Å, 6 Ga (2 at 2.62 and 4 at 3.08 Å) and 4 La (2 at 3.30 and 2 at 3.41 Å)", "Ga5": "8 Ga (2 at 2.58, 2 at 2.64 and 4 at 3.08 Å) and 4 La (2 at 3.38 and 2 at 3.46 Å) [distorted cuboctahedron]"}, "lowest_mixture_of_other_formulas": [{"formula": "LaGa3", "space_group": "C2/m", "share_of_atoms": 0.4, "formation_energy_eV_per_atom": -0.682, "structure_is_by_analogy": true}, {"formula": "LaCuGa3", "space_group": "I4mm", "share_of_atoms": 0.333, "formation_energy_eV_per_atom": -0.608}, {"formula": "LaCuGa6", "space_group": "P4/mmm", "share_of_atoms": 0.267, "formation_energy_eV_per_atom": -0.433, "structure_is_from": "Alexandria"}], "energy_above_that_mixture_meV_per_atom": -4}, "notes_on_the_results": {"notes": ["The relaxed crystal is itself among the listed phases, one built by analogy with a form of La₂CuAl₇.", "No lower state came from starting with parallel spins.", "Its electrons could fill whole bands, but these overlap the next by at least 0.72 eV."]}, "run_times": {"relaxation_and_ground_state": ["The learned potential PET-MAD, first guess at the structure, which DFT may not use (10 atoms): 12 s on 4 vCPUs (Intel Xeon).", "r²SCAN single point, 5 runs (10 atoms): from 16 s (64 k-points, spin-polarised) to 29 s (192 k-points, spin-polarised, light settings) on 4 vCPUs (AMD EPYC), summing to 1.9 min.", "r²SCAN relaxation (10 atoms, 196 k-points, 5 steps): 34 s on 4 vCPUs (AMD EPYC).", "r²SCAN single point with band energies, 2 runs (10 atoms, 256 k-points): 16 s (bands at 115 k-points) and 28 s (bands at 356 k-points) on 16 vCPUs (AMD EPYC).", "r²SCAN single point with band energies, 2 runs (10 atoms, 256 k-points): 19 s (bands at 15 k-points) and 33 s (bands at 39 k-points) on 4 vCPUs (AMD EPYC).", "Together these used 26 vCPU-minutes."]}}